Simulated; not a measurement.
{"formula": "Co3RuIr4", "space_group": "P4/mmm", "property": "magnetic moments under pressure", "method": {"name": "r²SCAN, from cells of slightly less and more volume with the shape and atoms relaxed, at 0 K", "program": "dft", "known_error": "In our tests of r²SCAN on three strongly magnetic metals, the net moment's fall with pressure was within 12% of the measured one in two of them, but three times too small in YFe₂, and in 29 crystals whose d ln m/d ln V was 1 or more, another meta-GGA found no magnetic order in half, and typically differed by a factor of two in the rest."}, "notes": ["The values leave out spin–orbit coupling.", "The remaining notes are on the crystal's structure and ground state.", "r²SCAN puts the magnetic metals Cr, Fe and Co too low in energy beside many of their compounds, so one that has been made can seem unstable, most of all where that element is among its competing phases.", "r²SCAN can give a metal moments that are too large, or that the real one lacks, and can choose the wrong order."], "structure": {"cell": {"a": 2.68, "c": 14.422}, "sites": [["Co", "1a", 0, 0, 0], ["Co", "2g", 0, 0, 0.2431], ["Ru", "1b", 0, 0, 0.5], ["Ir", "2h", 0.5, 0.5, 0.1223], ["Ir", "2h", 0.5, 0.5, 0.3693]], "relaxed_in": "r²SCAN", "starting_structure": "a calculated one from the Alexandria database"}, "values": {"log_moment_slope_with_log_volume": 1.35, "hydrostatic_bulk_modulus_GPa": 286}, "ground_state": {"method": "r²SCAN", "program": "dft", "energy_above_hull_meV_per_atom": 64, "magnetic_order": "ferrimagnetic"}, "notes_on_the_results": {"notes": ["With 2% less and more volume (steps of 0.02 in ln V), and the shape and atoms relaxed, in the same magnetic order, the pressure changes by +6.09 and −5.35 GPa, which is a bulk modulus of 286 GPa. Each 1% of volume changes a by 0.32% and c by 0.36%.", "The integral of the spin density's size, which is 0.91 μB per atom, changes by −2.94% when squeezed and by +2.46% when stretched, so d ln m/d ln V is 1.35. The net moment changes by −0.027 and −0.118 μB per formula unit."]}, "run_times": {"this_property": ["r²SCAN relaxation in a fixed cell, 7 runs (8 atoms, 900 k-points, spin-polarised): from 20 s to 28 s (both of those: 3 steps) on 16 vCPUs (AMD EPYC), summing to 2.9 min."]}}